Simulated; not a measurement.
{"material": "Pb(111) on HfSi₂(101) (C49 structure)", "family": "metal films on silicides and a germanide", "design": {"metal": "Pb(111)", "substrate": "HfSi2(101)"}, "interface": "Pb(111) on HfSi₂(101) (C49 structure)", "metal_structure": "fcc", "model": "A clean film on a clean face, at 0 K. It is strained to a common cell with at least six of its atoms to a layer, and never to a smaller one or a multiple of that, even where the two lattices match, so it usually meets the face at many different sites. The work of adhesion is the work to part them, or twice the metal's surface energy if that is less. The contact angle follows from it by the Young–Dupré equation.", "method": "r²SCAN+rVV10 with PAW at 450 eV, in the DFT code. The learned potential PET-MAD searched for the face's reconstruction and the film's placing, and DFT relaxed the lowest that it found, with the ceramic's lower half held and the film's outer layers rigid. There is no dipole correction. Each material's crystal and surface energy, and an insulator's band edges, were calculated once beforehand, and aren't among this design's timed runs.", "check_against_measurements": {"summary": "No measurement of wetting was found for these crystals, so the values are unchecked. On insulating oxides and halides, the same method's changes were 0.73 J/m² off, against 0.84 for predicting none.", "properties": {}}, "known_limit": "The work to part is the strained film's, while the metal's surface energy is the unstrained one. The contact angle, the cap on the work of adhesion and any interface energy therefore mix the two, and may be biased where the strain changes the film's area by over 5%, as it does in this cell. The size of that bias wasn't calculated.", "work_of_adhesion_J_per_m2": 0.93, "work_to_part_J_per_m2": 1.25, "work_to_part_before_sides_relax_J_per_m2": 1.52, "work_to_part_by_PET_MAD_J_per_m2": 1.03, "given_back_as_sides_relax_J_per_m2": {"film": 0.21, "ceramic": 0.07}, "contact_angle_degrees": 0, "metal_surface_energy_J_per_m2": 0.47, "ceramic_surface_energy_mean_of_both_faces_J_per_m2": 1.95, "first_layer_above_highest_ceramic_atom_angstrom": 2.23, "first_layer_to_nearest_ceramic_atom": {"Pb–Hf": {"least_angstrom": 3.0, "mean_angstrom": 3.54, "film_atoms": 15, "film_atoms_near_the_least": 7, "near_means_within_angstrom": 0.35}, "Pb–Si": {"least_angstrom": 2.79, "mean_angstrom": 3.08, "film_atoms": 15, "film_atoms_near_the_least": 10, "near_means_within_angstrom": 0.35}}, "in_the_top_angstrom_of_a_cell_of_the_bare_face": "4 Si and 2 Hf", "area_angstrom2": 149.7, "film_principal_strains": [-0.0193, -0.0423], "angle_as_laid_between_film_shortest_in_plane_bond_and_face_shortest_repeat_degrees": 0.0, "k_mesh": [3, 2, 1], "crystals": ["HfSi₂ is indexed in Cmcm, with a = 3.652 Å, b = 14.527 Å, c = 3.636 Å, as DFT relaxed it. It started from the Crystallography Open Database's entry 1538646, which PET-MAD relaxed first."], "structure_relaxed_by_PET_MAD": {"cell_angstrom": [[-10.306, 0.0, 0.0], [-5.153, -14.527, 0.0], [0.0, 0.0, 30.483]], "elements": ["Hf", "Hf", "Hf", "Hf", "Si", "Si", "Si", "Si", "Si", "Si", "Si", "Si", "Hf", "Hf", "Si", "Si", "Si", "Si", "Hf", "Hf", "Si", "Si", "Si", "Si", "Hf", "Hf", "Hf", "Hf", "Si", "Si", "Si", "Si", "Si", "Si", "Si", "Si", "Hf", "Hf", "Hf", "Hf", "Si", "Si", "Si", "Si", "Si", "Si", "Si", "Si", "Hf", "Hf", "Hf", "Hf", "Si", "Si", "Si", "Si", "Si", "Si", "Si", "Si", "Hf", "Hf", "Hf", "Hf", "Si", "Si", "Si", "Si", "Si", "Si", "Si", "Si", "Hf", "Hf", "Si", "Si", "Si", "Si", "Hf", "Hf", "Si", "Si", "Si", "Si", "Pb", "Pb", "Pb", "Pb", "Pb", "Pb", "Pb", "Pb", "Pb", "Pb", "Pb", "Pb", "Pb", "Pb", "Pb", "Pb", "Pb", "Pb", "Pb", "Pb", "Pb", "Pb", "Pb", "Pb", "Pb", "Pb", "Pb", "Pb", "Pb", "Pb", "Pb", "Pb", "Pb", "Pb", "Pb", "Pb", "Pb", "Pb", "Pb", "Pb", "Pb", "Pb", "Pb", "Pb", "Pb", "Pb", "Pb", "Pb", "Pb", "Pb", "Pb", "Pb", "Pb", "Pb", "Pb", "Pb", "Pb", "Pb", "Pb", "Pb"], "positions_angstrom": [[-9.651, -5.792, 5.807], [-4.498, -5.792, 5.807], [-7.074, -1.471, 5.807], [-1.922, -1.471, 5.807], [-9.644, -0.681, 5.5], [-4.491, -0.681, 5.5], [-7.067, -6.581, 5.5], [-12.22, -6.581, 5.5], [-9.581, -10.792, 5.818], [-4.428, -10.792, 5.818], [-7.005, -10.997, 5.82], [-12.158, -10.997, 5.82], [-8.407, -13.024, 6.955], [-13.56, -13.024, 6.955], [-8.412, -8.145, 6.636], [-3.259, -8.145, 6.636], [-8.357, -3.638, 6.901], [-3.204, -3.638, 6.901], [-5.831, -8.766, 6.955], [-10.984, -8.766, 6.955], [-5.835, -13.646, 6.636], [-10.988, -13.646, 6.636], [-5.781, -3.625, 6.9], [-10.934, -3.625, 6.9], [-7.046, -5.776, 8.207], [-12.198, -5.776, 8.207], [-9.622, -1.487, 8.206], [-4.469, -1.487, 8.206], [-7.019, -0.695, 8.241], [-1.866, -0.695, 8.241], [-9.595, -6.57, 8.241], [-4.442, -6.57, 8.241], [-7.079, -10.893, 8.236], [-12.232, -10.893, 8.236], [-9.656, -10.898, 8.235], [-4.503, -10.898, 8.235], [-5.772, -12.995, 9.508], [-10.925, -12.995, 9.508], [-8.348, -8.795, 9.508], [-3.195, -8.795, 9.508], [-5.772, -8.04, 9.508], [-10.925, -8.04, 9.508], [-8.348, -13.75, 9.508], [-13.501, -13.75, 9.508], [-5.772, -3.636, 9.508], [-10.925, -3.636, 9.508], [-8.348, -3.628, 9.508], [-3.195, -3.628, 9.508], [-9.677, -5.751, 10.816], [-4.517, -5.755, 10.815], [-7.082, -1.507, 10.83], [-1.927, -1.503, 10.843], [-9.667, -0.758, 10.803], [-4.514, -0.757, 10.78], [-7.133, -6.581, 10.77], [-12.292, -6.593, 10.781], [-9.626, -10.903, 10.802], [-4.476, -10.898, 10.796], [-7.042, -10.899, 10.795], [-12.187, -10.879, 10.794], [-8.308, -12.981, 12.098], [-13.474, -12.964, 12.052], [-5.744, -8.774, 12.002], [-10.877, -8.757, 11.998], [-8.299, -8.273, 12.382], [-3.139, -8.396, 12.393], [-5.73, -13.747, 12.266], [-10.897, -13.712, 12.205], [-8.354, -3.654, 12.128], [-3.208, -3.644, 12.098], [-5.796, -3.63, 12.069], [-10.946, -3.639, 12.122], [-7.038, -5.86, 13.233], [-12.259, -5.872, 13.249], [-7.116, -0.634, 13.456], [-1.937, -0.681, 13.562], [-7.064, -10.768, 13.286], [-12.214, -10.746, 13.308], [-9.638, -1.502, 13.335], [-4.493, -1.45, 13.289], [-9.646, -6.634, 13.432], [-4.512, -6.766, 13.464], [-9.549, -10.745, 13.303], [-4.399, -10.786, 13.297], [-15.373, -9.985, 16.075], [-8.612, -9.954, 16.089], [-17.189, -12.811, 15.452], [-12.015, -10.095, 16.158], [-10.184, -12.974, 15.13], [-8.524, -15.854, 16.294], [-13.726, -13.078, 15.266], [-11.888, -15.992, 16.133], [-9.984, -18.682, 14.941], [-15.467, -15.558, 16.436], [-13.526, -18.55, 15.256], [-6.85, -7.171, 16.067], [-16.698, -18.333, 15.33], [-10.419, -7.072, 16.095], [-13.618, -7.175, 16.069], [-15.606, -7.404, 19.074], [-8.706, -7.424, 19.167], [-6.988, -10.426, 19.084], [-12.175, -7.467, 19.248], [-10.413, -10.474, 19.116], [-8.782, -13.36, 18.607], [-13.842, -10.474, 19.065], [-12.21, -13.415, 18.492], [-10.454, -16.268, 19.29], [-15.662, -13.352, 19.096], [-13.89, -16.297, 19.255], [-12.317, -19.09, 18.358], [-17.366, -16.317, 19.337], [-15.769, -19.125, 18.489], [-19.222, -19.082, 18.1], [-5.289, -5.565, 22.123], [-8.724, -5.565, 22.123], [-7.006, -8.47, 22.123], [-12.16, -5.565, 22.123], [-10.442, -8.47, 22.123], [-8.724, -11.376, 22.123], [-13.877, -8.47, 22.123], [-12.16, -11.376, 22.123], [-10.442, -14.281, 22.123], [-15.595, -11.376, 22.123], [-13.877, -14.281, 22.123], [-12.16, -17.186, 22.123], [-17.312, -14.281, 22.123], [-15.595, -17.186, 22.123], [-19.03, -17.186, 22.123], [-15.595, -9.439, 24.983], [-8.724, -9.439, 24.983], [-17.312, -12.344, 24.983], [-12.16, -9.439, 24.983], [-10.442, -12.344, 24.983], [-8.724, -15.25, 24.983], [-13.877, -12.344, 24.983], [-12.16, -15.25, 24.983], [-10.442, -18.155, 24.983], [-15.595, -15.25, 24.983], [-13.877, -18.155, 24.983], [-7.007, -6.534, 24.983], [-17.312, -18.155, 24.983], [-10.442, -6.534, 24.983], [-13.877, -6.534, 24.983]]}, "structure_relaxed_by_DFT": {"cell_angstrom": [[-10.306, 0.0, 0.0], [-5.153, -14.527, 0.0], [0.0, 0.0, 30.483]], "elements": ["Hf", "Hf", "Hf", "Hf", "Si", "Si", "Si", "Si", "Si", "Si", "Si", "Si", "Hf", "Hf", "Si", "Si", "Si", "Si", "Hf", "Hf", "Si", "Si", "Si", "Si", "Hf", "Hf", "Hf", "Hf", "Si", "Si", "Si", "Si", "Si", "Si", "Si", "Si", "Hf", "Hf", "Hf", "Hf", "Si", "Si", "Si", "Si", "Si", "Si", "Si", "Si", "Hf", "Hf", "Hf", "Hf", "Si", "Si", "Si", "Si", "Si", "Si", "Si", "Si", "Hf", "Hf", "Hf", "Hf", "Si", "Si", "Si", "Si", "Si", "Si", "Si", "Si", "Hf", "Hf", "Si", "Si", "Si", "Si", "Hf", "Hf", "Si", "Si", "Si", "Si", "Pb", "Pb", "Pb", "Pb", "Pb", "Pb", "Pb", "Pb", "Pb", "Pb", "Pb", "Pb", "Pb", "Pb", "Pb", "Pb", "Pb", "Pb", "Pb", "Pb", "Pb", "Pb", "Pb", "Pb", "Pb", "Pb", "Pb", "Pb", "Pb", "Pb", "Pb", "Pb", "Pb", "Pb", "Pb", "Pb", "Pb", "Pb", "Pb", "Pb", "Pb", "Pb", "Pb", "Pb", "Pb", "Pb", "Pb", "Pb", "Pb", "Pb", "Pb", "Pb", "Pb", "Pb", "Pb", "Pb", "Pb", "Pb", "Pb", "Pb"], "positions_angstrom": [[-9.651, -5.792, 5.807], [-4.498, -5.792, 5.807], [-7.074, -1.471, 5.807], [-1.922, -1.471, 5.807], [-9.644, -0.681, 5.5], [-4.491, -0.681, 5.5], [-7.067, -6.581, 5.5], [-12.22, -6.581, 5.5], [-9.581, -10.792, 5.818], [-4.428, -10.792, 5.818], [-7.005, -10.997, 5.82], [-12.158, -10.997, 5.82], [-8.407, -13.024, 6.955], [-13.56, -13.024, 6.955], [-8.412, -8.145, 6.636], [-3.259, -8.145, 6.636], [-8.357, -3.638, 6.901], [-3.204, -3.638, 6.901], [-5.831, -8.766, 6.955], [-10.984, -8.766, 6.955], [-5.835, -13.646, 6.636], [-10.988, -13.646, 6.636], [-5.781, -3.625, 6.9], [-10.934, -3.625, 6.9], [-7.046, -5.776, 8.207], [-12.198, -5.776, 8.207], [-9.622, -1.487, 8.206], [-4.469, -1.487, 8.206], [-7.019, -0.695, 8.241], [-1.866, -0.695, 8.241], [-9.595, -6.57, 8.241], [-4.442, -6.57, 8.241], [-7.079, -10.893, 8.236], [-12.232, -10.893, 8.236], [-9.656, -10.898, 8.235], [-4.503, -10.898, 8.235], [-5.772, -12.995, 9.508], [-10.925, -12.995, 9.508], [-8.348, -8.795, 9.508], [-3.195, -8.795, 9.508], [-5.772, -8.04, 9.508], [-10.925, -8.04, 9.508], [-8.348, -13.75, 9.508], [-13.501, -13.75, 9.508], [-5.772, -3.636, 9.508], [-10.925, -3.636, 9.508], [-8.348, -3.628, 9.508], [-3.195, -3.628, 9.508], [-9.661, -5.759, 10.821], [-4.502, -5.761, 10.824], [-7.074, -1.501, 10.834], [-1.917, -1.499, 10.842], [-9.661, -0.742, 10.797], [-4.501, -0.747, 10.791], [-7.112, -6.577, 10.787], [-12.27, -6.586, 10.784], [-9.624, -10.898, 10.799], [-4.475, -10.894, 10.786], [-7.045, -10.905, 10.795], [-12.19, -10.882, 10.786], [-8.304, -12.993, 12.1], [-13.467, -12.968, 12.053], [-5.731, -8.781, 12.031], [-10.863, -8.761, 12.022], [-8.281, -8.197, 12.365], [-3.12, -8.274, 12.348], [-5.71, -13.739, 12.266], [-10.881, -13.715, 12.213], [-8.346, -3.652, 12.134], [-3.194, -3.645, 12.106], [-5.785, -3.627, 12.081], [-10.942, -3.638, 12.114], [-7.041, -5.835, 13.265], [-12.246, -5.865, 13.258], [-7.114, -0.63, 13.441], [-1.928, -0.644, 13.553], [-7.088, -10.776, 13.29], [-12.246, -10.738, 13.28], [-9.645, -1.509, 13.331], [-4.491, -1.46, 13.32], [-9.642, -6.595, 13.428], [-4.51, -6.72, 13.45], [-9.573, -10.782, 13.315], [-4.44, -10.855, 13.282], [-15.422, -9.916, 15.988], [-8.694, -9.932, 16.075], [-17.25, -12.799, 15.479], [-12.112, -10.076, 16.105], [-10.176, -12.936, 15.181], [-8.593, -15.869, 16.303], [-13.777, -13.077, 15.229], [-11.967, -16.003, 16.083], [-10.18, -18.671, 15.037], [-15.51, -15.568, 16.364], [-13.636, -18.553, 15.326], [-6.932, -7.112, 16.166], [-16.836, -18.288, 15.315], [-10.524, -7.128, 16.018], [-13.686, -7.157, 16.047], [-15.583, -7.414, 19.151], [-8.68, -7.421, 19.079], [-6.998, -10.447, 19.029], [-12.162, -7.319, 19.182], [-10.464, -10.441, 19.069], [-8.78, -13.279, 18.555], [-13.858, -10.412, 18.993], [-12.188, -13.32, 18.232], [-10.415, -16.157, 19.195], [-15.609, -13.325, 19.045], [-13.842, -16.236, 19.193], [-12.143, -19.091, 18.55], [-17.324, -16.304, 19.246], [-15.567, -19.063, 18.302], [-19.122, -19.07, 18.106], [-5.284, -5.553, 21.982], [-8.719, -5.553, 21.982], [-7.002, -8.458, 21.982], [-12.155, -5.553, 21.982], [-10.437, -8.458, 21.982], [-8.719, -11.364, 21.982], [-13.872, -8.458, 21.982], [-12.155, -11.364, 21.982], [-10.437, -14.269, 21.982], [-15.59, -11.364, 21.982], [-13.872, -14.269, 21.982], [-12.155, -17.174, 21.982], [-17.308, -14.269, 21.982], [-15.59, -17.174, 21.982], [-19.025, -17.174, 21.982], [-15.59, -9.427, 24.842], [-8.719, -9.427, 24.842], [-17.308, -12.332, 24.842], [-12.155, -9.427, 24.842], [-10.437, -12.332, 24.842], [-8.719, -15.237, 24.842], [-13.872, -12.332, 24.842], [-12.155, -15.237, 24.842], [-10.437, -18.143, 24.842], [-15.59, -15.237, 24.842], [-13.872, -18.143, 24.842], [-7.002, -6.521, 24.842], [-17.308, -18.143, 24.842], [-10.437, -6.521, 24.842], [-13.872, -6.521, 24.842]]}, "work_of_adhesion_is_capped": "The calculated work to part is larger than the metal's own work of cohesion, so the work of adhesion is the latter. The work to part is the interface's, and a margin of under about 0.1 J/m² doesn't settle which would break first.", "notes_on_the_results": {"warnings": ["In every placing that PET-MAD tried, some atom left its layer, so this interface is not abrupt."]}, "run_times": ["search of a film's placings with PET-MAD (144 atoms): 105 s on 16 vCPUs (AMD EPYC).", "r²SCAN+rVV10 relaxation of a slab, 5 runs (60 to 144 atoms): 61 to 930 s each on 16 vCPUs (AMD EPYC)."]}